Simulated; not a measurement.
{"formula": "Ca3Pd8Cu", "space_group": "R3m", "property": "orbital make-up of the electronic states", "method": {"name": "r²SCAN, with Löwdin's projections of the states", "program": "our DFT code", "known_error": "In our tests on 61 crystals, our DFT code and VASP agreed within 0.05 eV on a centre and 1 point on a share nine times in ten, but another choice of orbitals often changes a share by 10 to 60% of itself, and typically moves a centre by 0.1 eV, or by 0.3 for an early metal's d and 0.7 for a metal's p."}, "notes": ["Our DFT code projects the states on free atoms' orbitals, made orthogonal by Löwdin's method, and our own script averages over energy, so counts and shares are approximate.", "A shell's centre is the mean energy of the middle 80% of its filled states, over all its element's atoms, and its marks are the means around their 10% and 90% points. Its count includes its share of the bonds, so a formally empty shell has one too.", "Energies are from the Fermi level, and states are counted down to −12 eV. A shell may have gaps between its marks, so its centre is a mean and needn't be a level. Weight in a distant band can pull a mark far out, and the centre too.", "Densities of states are of both spins, and are converged to about 5%, except beside narrow peaks and in dips. Those at the Fermi level are averaged over about 0.1 eV, so beside a steep edge they take in its tail.", "The rest of the states lies in shells that aren't named, such as most elements' outer s, or in no orbital, as between the atoms. Most metals' empty p shells aren't projected on, so their neighbours' counts and shares take in part of that weight.", "The empty d shell of Ca is projected on for the shares, and not for the counts.", "The d shell of Ca is wide enough to take in part of the neighbours' states, so its weight at the Fermi level can be too high."], "structure": {"cell": {"a": 5.361, "c": 26.159}, "sites": [["Ca", "3a", 0, 0, 0], ["Ca", "3a", 0, 0, 0.1301], ["Ca", "3a", 0, 0, 0.518], ["Pd", "3a", 0, 0, 0.3174], ["Pd", "3a", 0, 0, 0.8179], ["Pd", "9b", 0.1669, 0.8331, 0.4004], ["Pd", "9b", 0.1667, 0.8333, 0.9021], ["Cu", "3a", 0, 0, 0.6479]], "relaxed_in": "r²SCAN", "starting_structure": "a calculated one from the Alexandria database"}, "values": {"filled_shells": {"Pd 4d": {"electrons_per_atom": 9.5, "centre_eV": -2.73, "lower_mark_eV": -4.4, "upper_mark_eV": -1.1}, "Cu 3d": {"electrons_per_atom": 9.9, "centre_eV": -1.97, "lower_mark_eV": -3.0, "upper_mark_eV": -1.2}}, "states_at_the_fermi_level_per_eV_per_atom": 0.54, "mean_states_per_eV_per_atom_in_ranges_from_the_fermi_level": {"−1.5 to 0 eV": 1.06, "−0.3 to 0 eV": 0.49, "0 to 0.3 eV": 0.56, "0 to 1.5 eV": 0.36}, "shares_at_the_fermi_level_percent": {"Pd 4d": 70, "Ca 3d": 7, "Cu 3d": 1, "the rest": 22}, "states_at_the_fermi_level_per_eV_per_atom_of_its_element": {"Ca 3d": 0.15, "Pd 4d": 0.57, "Cu 3d": 0.064}}, "ground_state": {"method": "r²SCAN", "program": "our DFT code", "energy_above_hull_meV_per_atom": 65, "magnetic_order": "none"}, "notes_on_the_results": {"notes": ["Within 1.5 eV of the Fermi level the density of states, per eV and atom and averaged over about 0.1 eV, is highest (3.04) at the lower end of that range. Within 1.5 eV of the Fermi level it is lowest (0.25) at +0.60 eV."]}, "run_times": {"this_property": ["Our DFT code, r²SCAN single point with density of states, 2 runs (12 atoms, 8×8×8 k-mesh, 15×15×15 k-mesh for the density of states): 1.8 to 2.8 min each on 16 vCPUs (Intel Xeon).", "Of these, the runs added for the analysis of the shells (methods run: r²SCAN) used 45 vCPU-minutes.", "Of these, the runs added for the analysis of the Fermi level (methods run: r²SCAN) used 29 vCPU-minutes.", "A calculation may also rest on runs that weren't added for it."]}}